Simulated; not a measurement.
{"formula": "KBaRhO3", "space_group": "C2/m", "property": "magnetic ordering temperature, exchange couplings and magnons", "method": {"name": "r²SCAN fit to collinear orders' energies, with a classical Monte Carlo", "program": "The DFT code and UppASD 6.0.2", "known_error": "On insulators in our tests, it came within a quarter of the measured ordering temperature for 8 of 17, and was mostly too high."}, "notes": ["The couplings are from the energies of collinear orders, with the relaxed crystal held. 16 runs were made, in cells of up to 24 atoms. The k-meshes have 48 to 108 points.", "The Curie–Weiss temperature is much rougher than an ordering temperature, and can have the wrong sign where couplings compete.", "A coupling's neighbours are the number of such pairs that an atom of its first site has, on average.", "With the same couplings, quantum spins S would have mean-field and Curie–Weiss temperatures (S + 1)/S times as large as these classical ones.", "The remaining notes are on the crystal's structure and ground state.", "r²SCAN can choose the wrong magnetic order, or give one to a crystal that really has none."], "caution": "Some of these results are doubtful; see the notes after them.", "values": {"neel_temperature_K": null, "mean_field_temperature_K": 59, "curie_weiss_temperature_K": -105, "model_keeps_the_order": true, "magnon_bandwidth_meV": 15, "fastest_magnon_speed_km_per_s": 7.3, "mean_spins_with_what_they_induce_μB": {"Rh": 2.0}, "chief_couplings": [{"pair": "Rh–Rh", "distance_Å": 3.92, "neighbours": 1, "spins": "opposed", "J_meV": -6.41}, {"pair": "Rh–Rh", "distance_Å": 3.92, "neighbours": 1, "spins": "opposed", "J_meV": -2.51}, {"pair": "Rh–Rh", "distance_Å": 4.07, "neighbours": 2, "spins": "opposed", "J_meV": -6.3}, {"pair": "Rh–Rh", "distance_Å": 5.65, "neighbours": 2, "spins": "parallel", "J_meV": -2.96}, {"pair": "Rh–Rh", "distance_Å": 5.65, "neighbours": 2, "spins": "parallel", "J_meV": -0.12}, {"pair": "Rh–Rh", "distance_Å": 7.06, "neighbours": 2, "spins": "half opposed", "J_meV": 0.21}]}, "structure": {"cell": {"a": 13.8, "b": 4.073, "c": 7.832, "beta": 107.51}, "sites": [["K", "4i", 0.1413, 0, 0.0684], ["Ba", "4i", 0.1477, 0, 0.584], ["Rh", "4i", 0.4971, 0, 0.7485], ["O", "4i", 0.0036, 0, 0.2773], ["O", "4i", 0.3527, 0, 0.6631], ["O", "4i", 0.3599, 0, 0.1845]], "relaxed_in": "r²SCAN", "starting_structure": "a calculated one from the Alexandria database"}, "ground_state": {"method": "r²SCAN", "program": "dft", "energy_above_hull_meV_per_atom": 27, "magnetic_order": "antiferromagnetic"}, "notes_on_the_results": {"notes": ["They are fitted to E = −Σ J e·e over pairs of unit vectors, so a positive J favours parallel spins. There are 7 couplings, out to 7.2 Å, which take in those of longer bonds. Of the couplings, 1 is too small to tell from none, and taken as none. The fit has no separate term for one bond within that reach, at 7.20 Å, so its coupling is either missing or taken in by others. The fit misses the energies by 0.09 meV per spin, where those energies span 22 meV per spin.", "All of one atom's couplings add up to: Rh +15.4 meV. In such a sum each counts as positive where it favours this order. In the model, parallel spins lie 21 meV per spin above this order, with the structure held.", "In the model this order is stable against every small turn, so no spiral, canting or other order lies lower.", "In a classical Monte Carlo (UppASD) it orders at 13 K, against 59 K in mean field. In one direction the order has next to no stiffness, so the Monte Carlo's figure depends much on the shape of the sample that was simulated, and isn't given as a value.", "The magnons are from linear spin-wave theory without anisotropy. The long waves' speed in the slowest direction couldn't be settled.", "The remaining notes are on the crystal's structure and ground state.", "Against the structure on which the magnetic orders were first compared, the lowest one's relaxation strains the crystal by up to 1.8% and shifts atoms by up to 0.11 Å.", "Without a U, the gap in r²SCAN of a compound with moments on an open d shell can be several times too narrow.", "The ground state leaves out spin–orbit coupling, which is strong on Rh, and can change or remove the moments, and with them the order and any gap."]}, "run_times": {"this_property": ["r²SCAN single point, 14 runs (24 atoms, spin-polarised): from 12 s (54 k-points) to 41 s (48 k-points) on 16 vCPUs, summing to 4.8 min.", "r²SCAN single point, 2 runs (12 atoms, 108 k-points, spin-polarised): 30 to 53 s each on 4 vCPUs (Intel Xeon).", "UppASD, classical Heisenberg Monte Carlo temperature scan with the model's ground state and spin waves (4 spins and 20 couplings per cell, supercells of some thousands of spins): 33 s on 16 vCPUs (Intel Xeon).", "Together these used 91 vCPU-minutes."]}}